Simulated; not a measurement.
{"formula": "K3BiO3", "space_group": "I-43m", "property": "electric field gradients and quadrupole couplings", "method": {"name": "r²SCAN", "program": "dft", "known_error": "In our tests on 74 crystals, 83 quadrupole couplings of various elements lay typically 10% from the measured ones, and within 25% four times in five, though small ones can be far off."}, "notes": ["The gradients are for atoms at rest. Vzz is the tensor's principal value of largest size. A coupling is the size of eQVzz/h, for the isotope's tabulated quadrupole moment Q (Stone, IAEA, INDC(NDS)-0833, 2021, and for Bi arXiv:2503.19488). The gradients are calculated with harder PAW data than usual, which can change the gradients at elements other than Bi by about a tenth.", "Spin–orbit coupling is left out, which can move the gradients at and beside Bi. In our tests it moved some heavy elements' by next to nothing, and Bi's in Bi₂Se₃ by over half.", "The remaining notes are on the crystal's structure and ground state.", "With spin–orbit coupling a gap in r²SCAN is usually too narrow, so it needn't be nearer the real one than the gap without."], "caution": "The crystal's structure or ground state is in some doubt; see the notes after the results.", "values": {"sites": {"K": {"Vzz_1e21_V_per_m2": 3.71, "asymmetry": 0.64, "isotope": "39K", "quadrupole_coupling_size_MHz": 5.41, "highest_NQR_line_MHz": 2.88}, "Bi": {"Vzz_1e21_V_per_m2": -42.8, "asymmetry": 0.0, "Vzz_axis": "along ⟨111⟩", "isotope": "209Bi", "quadrupole_coupling_size_MHz": 436, "highest_NQR_line_MHz": 72.7}, "O": {"Vzz_1e21_V_per_m2": 8.78, "asymmetry": 0.01, "isotope": "17O", "quadrupole_coupling_size_MHz": 5.43, "highest_NQR_line_MHz": 1.63}}}, "structure": {"cell": {"a": 10.69}, "sites": [["K", "24g", 0.1217, 0.1217, 0.3944], ["Bi", "8c", 0.3522, 0.3522, 0.3522], ["O", "24g", 0.1321, 0.1321, 0.6592]], "relaxed_in": "r²SCAN", "starting_structure": "a calculated one from the Materials Project"}, "ground_state": {"method": "r²SCAN", "program": "dft", "energy_above_hull_meV_per_atom": 0, "magnetic_order": "none"}, "notes_on_the_results": {"notes": ["Among the atoms of Bi, Vzz lies along 4 different directions.", "By Löwdin's projections, Bi's p orbital along the axis of Vzz holds 0.90 electrons, and the two across it 0.62 each on average. These counts move charge from anions to cations, so they compare only between sites with like neighbours, and to about 0.03 electron. In our tests such counts followed large changes of a gradient, but not always those of about 10%.", "The remaining notes are on the crystal's structure and ground state.", "Learned potentials relaxed some other structures of this formula and put them higher, and DFT didn't calculate them, so one may still be lower.", "Without spin–orbit coupling, a wide gap in r²SCAN of an oxide of Bi is typically within about 10% of the measured edge of absorption."]}, "run_times": {"this_property": ["r²SCAN single point with electric field gradients (28 atoms, 4×4×4 k-mesh, 800 eV cutoff): 62 s on 4 vCPUs (AMD EPYC).", "r²SCAN single point (28 atoms, 4×4×4 k-mesh): 31 s on 4 vCPUs (AMD EPYC).", "Together these used 6.2 vCPU-minutes."]}}